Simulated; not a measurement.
{"formula": "Sr2Ir3As4", "space_group": "Fmmm", "property": "orbital make-up of the electronic states", "method": {"name": "r²SCAN, with Löwdin's projections of the states", "program": "our DFT code", "known_error": "In our tests on 61 crystals, our DFT code and VASP agreed within 0.05 eV on a centre and 1 point on a share nine times in ten, but another choice of orbitals often changes a share by 10 to 60% of itself, and typically moves a centre by 0.1 eV, or by 0.3 for an early metal's d and 0.7 for a metal's p."}, "notes": ["Our DFT code projects the states on free atoms' orbitals, made orthogonal by Löwdin's method, and our own script averages over energy, so counts and shares are approximate.", "A shell's centre is the mean energy of the middle 80% of its filled states, over all its element's atoms, and its marks are the means around their 10% and 90% points. Its count includes its share of the bonds, so a formally empty shell has one too.", "Energies are from the Fermi level, and states are counted down to −12 eV, or −17 for As 4s and As 4p. A shell may have gaps between its marks, so its centre is a mean and needn't be a level. Weight in a distant band can pull a mark far out, and the centre too.", "Densities of states are of both spins, and are converged to about 5%, except beside narrow peaks and in dips. Those at the Fermi level are averaged over about 0.1 eV, so beside a steep edge they take in its tail.", "The rest of the states lies in shells that aren't named, such as most elements' outer s, or in no orbital, as between the atoms. Most metals' empty p shells aren't projected on, so their neighbours' counts and shares take in part of that weight.", "The empty d shell of Sr is projected on for the shares, and not for the counts.", "The d shell of Sr is wide enough to take in part of the neighbours' states, so its weight at the Fermi level can be too high.", "These states are calculated without spin–orbit coupling, which would split Ir 5d."], "structure": {"cell": {"a": 5.778, "b": 10.045, "c": 13.303}, "sites": [["Sr", "8i", 0, 0, 0.3626], ["Ir", "4a", 0, 0, 0], ["Ir", "8e", 0.25, 0.25, 0], ["As", "16m", 0, 0.1621, 0.138]], "relaxed_in": "r²SCAN", "starting_structure": "a calculated one from the Alexandria database"}, "values": {"filled_shells": {"Ir 5d": {"electrons_per_atom": 8.0, "centre_eV": -3.56, "lower_mark_eV": -5.9, "upper_mark_eV": -1.6}, "As 4s": {"electrons_per_atom": 1.8, "centre_eV": -11.57, "lower_mark_eV": -13.2, "upper_mark_eV": -5.1}, "As 4p": {"electrons_per_atom": 3.7, "centre_eV": -3.98, "lower_mark_eV": -6.6, "upper_mark_eV": -1.3}}, "states_at_the_fermi_level_per_eV_per_atom": 0.58, "mean_states_per_eV_per_atom_in_ranges_from_the_fermi_level": {"−1.5 to 0 eV": 0.27, "−0.3 to 0 eV": 0.34, "0 to 0.3 eV": 0.7, "0 to 1.5 eV": 0.56}, "shares_at_the_fermi_level_percent": {"Ir 5d": 45, "As 4p": 38, "Sr 4d": 11, "As 4s": 2, "the rest": 5}, "states_at_the_fermi_level_per_eV_per_atom_of_its_element": {"Sr 4d": 0.28, "Ir 5d": 0.77, "As 4s": 0.028, "As 4p": 0.5}}, "ground_state": {"method": "r²SCAN", "program": "our DFT code", "energy_above_hull_meV_per_atom": 82, "magnetic_order": "none"}, "notes_on_the_results": {"notes": ["Within 1.5 eV of the Fermi level the density of states, per eV and atom and averaged over about 0.1 eV, is highest (0.78) at +0.30 eV. Within 1.5 eV of the Fermi level it is lowest (0.017) at −0.55 eV."]}, "run_times": {"this_property": ["Our DFT code, r²SCAN single point with density of states, 2 runs (9 atoms, 8×8×8 k-mesh, 14×14×14 k-mesh for the density of states): 42 to 44 s each on 16 vCPUs.", "Of these, the runs added for the analysis of the shells (methods run: r²SCAN) used 11 vCPU-minutes.", "Of these, the runs added for the analysis of the Fermi level (methods run: r²SCAN) used 12 vCPU-minutes.", "A calculation may also rest on runs that weren't added for it."]}}